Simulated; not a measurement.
{"formula": "InAl4Se7", "space_group": "Pmn2_1", "property": "band gap", "method": {"name": "HSE06, without phonons or spin–orbit coupling", "program": "dft", "known_error": "We have no test on such magnets, and in our tests on 44 magnetic insulators of 3d metals HSE06 missed the measured gap by 0.7 eV on average."}, "notes": ["Whether the gap is direct is judged in the zone of the magnetic cell, which is twice as large as the crystal's primitive cell and folds its bands.", "HSE06 with spin–orbit coupling isn't set up here for magnets.", "Spin–orbit coupling, which is left out, may change this gap.", "The remaining notes are on the crystal's structure and ground state.", "r²SCAN+rVV10 can choose the wrong magnetic order, or give one to a crystal that really has none."], "structure": {"cell": {"a": 15.577, "b": 6.63, "c": 6.303}, "sites": [["In", "2a", 0, 0.0666, 0], ["Al", "4b", 0.1243, 0.3424, 0.4841], ["Al", "4b", 0.2443, 0.8205, 0.4924], ["Se", "2a", 0, 0.1411, 0.5685], ["Se", "4b", 0.1184, 0.6717, 0.6112], ["Se", "4b", 0.1244, 0.3386, 0.0997], ["Se", "4b", 0.2468, 0.8302, 0.1048]], "relaxed_in": "r²SCAN+rVV10", "starting_structure": "a calculated one from the Alexandria database"}, "values": {"band_gap_eV": 1.14, "gap_type": "indirect", "least_direct_gap_eV": 1.2, "band_gap_with_spin_orbit_eV": null, "sizes_of_the_largest_moments_within_atomic_spheres_μB": {"In": 0.23}}, "ground_state": {"method": "r²SCAN+rVV10", "program": "dft", "energy_above_hull_meV_per_atom": 82, "band_gap_eV": 0.79, "magnetic_order": "antiferromagnetic"}, "run_times": {"this_property": ["HSE06 single point with band energies (48 atoms, 4 k-points, bands at 3 k-points, spin-polarised): 84 s on 32 vCPUs (AMD EPYC)."]}}